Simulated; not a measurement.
{"formula": "Mg2B2O5", "space_group": "P2_1/c", "property": "Bader charges", "method": {"name": "r²SCAN, with Bader's analysis of the density", "program": "our DFT code", "known_error": "In our tests on over 100 crystals, our DFT code's and VASP's mean charges of an element differed by 0.01 e in the median, and by about 0.3 e at most, in perchlorates, where our DFT code's match a calculation with all the electrons."}, "notes": ["A Bader charge is not an oxidation state: in a salt it's usually smaller, and in an alloy it also counts how the atoms share the space.", "Our own script averages the atoms' charges, and gives any maximum of the density on a bond between two like atoms of a non-metal or metalloid to those atoms.", "The remaining notes are on the crystal's structure and ground state.", "The gap in r²SCAN is typically 20 to 30% too narrow, by our tests."], "values": {"mean_charges_e": {"Mg": 1.77, "B": 2.42, "O": -1.68}, "mean_basin_volumes_Å3": {"Mg": 4.7, "B": 1.5, "O": 14.7}}, "structure": {"cell": {"a": 9.197, "b": 3.109, "c": 12.393, "beta": 104.95}, "sites": [["Mg", "4e", 0.1025, 0.2557, 0.4372], ["Mg", "4e", 0.352, 0.7316, 0.3549], ["B", "4e", 0.1682, 0.1624, 0.6902], ["B", "4e", 0.3572, 0.6886, 0.091], ["O", "4e", 0.0549, 0.2535, 0.0978], ["O", "4e", 0.178, 0.2328, 0.2978], ["O", "4e", 0.2587, 0.7543, 0.4887], ["O", "4e", 0.2977, -0.072, 0.6814], ["O", "4e", 0.4932, 0.232, 0.3875]], "relaxed_in": "r²SCAN", "starting_structure": "a measured one from the Crystallography Open Database"}, "ground_state": {"method": "r²SCAN", "program": "our DFT code", "energy_above_hull_meV_per_atom": 0, "magnetic_order": "none"}, "run_times": {"this_property": ["Our DFT code, r²SCAN single point with Bader charges (36 atoms, 120 k-points): 16 s on 16 vCPUs (AMD EPYC)."]}}